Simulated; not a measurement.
{"formula": "La6OsI10", "space_group": "P-1", "property": "surface energy and band edges", "of": {"face": "(0 1 0)", "termination": "I, with I at 0.91 Å and LaI at 1.76 Å beneath it as cut"}, "method": {"name": "r²SCAN+rVV10 on a slab, with HSE06 for the band edges that are marked so", "program": "dft", "known_error": "In our tests on ten faces, ionisation energies were on average 0.4 eV off in HSE06 and 0.8 in r²SCAN, and up to 1.1 and 1.7 too low (MgO), and seven faces' affinities 0.3 and 0.4 eV off on average, and up to 0.9 and 1.2; the surface energy is untested."}, "notes": ["The cut breaks 2.5 La–I (3.47 Å) bonds per nm², for the two new faces together.", "The slab is bare and stoichiometric. A learned potential (PET-OMat) chose its cut and starting positions, from which r²SCAN+rVV10 relaxed it, with its middle held. A reconstruction may have been missed.", "The values leave out spin–orbit coupling."], "caution": "The crystal's structure or ground state is in some doubt; see the notes after the results.", "structure": {"cell": {"a": 8.058, "b": 9.845, "c": 10.115, "alpha": 108.56, "beta": 97.67, "gamma": 105.92}, "sites": [["La", "2i", 0.0271, 0.7239, 0.9186], ["La", "2i", 0.1196, 0.0418, 0.7468], ["La", "2i", 0.3732, 0.144, 0.1804], ["Os", "1a", 0, 0, 0], ["I", "2i", 0.0895, 0.3731, 0.8164], ["I", "2i", 0.1929, 0.7235, 0.6373], ["I", "2i", 0.2763, 0.087, 0.4637], ["I", "2i", 0.368, 0.4765, 0.2796], ["I", "2i", 0.4488, 0.8134, 0.091]], "relaxed_in": "r²SCAN+rVV10", "starting_structure": "a measured one from the Crystallography Open Database", "slab": {"atoms": 51, "thickness_A": 26.4, "surface_cell": {"a": 8.06, "b": 10.11, "gamma": 82.3}}}, "values": {"surface_energy_J_per_m2": 0.16, "ionisation_energy_eV": 4.07, "electron_affinity_eV": 3.75, "ionisation_energy_hse06_eV": 4.3, "electron_affinity_hse06_eV": 3.59, "tensile_surface_stress_averaged_over_directions_N_per_m": 0.0, "outer_atoms_move_out_from_slab_middle_A": {"I": -0.01}}, "ground_state": {"method": "r²SCAN+rVV10", "program": "dft", "energy_above_hull_meV_per_atom": 0, "magnetic_order": "none"}, "notes_on_the_results": {"notes": ["The band edges in HSE06 rest on its gap for the crystal, of 0.71 eV. In our tests on eight semiconductors of Ru or Ir, HSE06's gaps were 0.3 eV wider than measured on average, and r²SCAN's were the nearer in six.", "The remaining notes are on the crystal's structure and ground state.", "In r²SCAN+rVV10, a gap as narrow as this crystal's is often half the real one, or less."]}, "run_times": {"this_property": ["The learned potential PET-OMat, first guess at the structure, which DFT may not use (17 atoms): 15 s on 4 vCPUs (AMD EPYC).", "The learned potential PET-OMat, screening and relaxations of candidate slabs, 3 runs (at most 128 atoms): from 30 s (1 face) to 4.3 min (20 faces) on 16 vCPUs, summing to 6.1 min.", "r²SCAN+rVV10 relaxation in a fixed cell, 6 runs (cell with vacuum): from 80 s (34 atoms, 6 k-points, 8 steps) to 3.3 min (51 atoms, 6 k-points, 5 steps) on 16 vCPUs (Intel Xeon), summing to 11 min.", "r²SCAN+rVV10 single point, 12 runs: from 19 s (17 atoms, 56 k-points) to 2.8 min (51 atoms, 8 k-points, cell with vacuum) on 16 vCPUs (Intel Xeon), summing to 12 min.", "r²SCAN+rVV10 single point with band energies, 4 runs: from 23 s (17 atoms, 36 k-points, bands at 1 k-point) to 3.9 min (51 atoms, 8 k-points, bands at 17 k-points, cell with vacuum) on 16 vCPUs (Intel Xeon), summing to 11 min.", "HSE06 single point with band energies (17 atoms, 12 k-points, bands at 3 k-points): 24 s on 32 vCPUs (Intel Xeon).", "HSE06 single point (17 atoms, 12 k-points): 4.4 min on 32 vCPUs (AMD EPYC).", "HSE06 single point, 3 runs (34 atoms, cell with vacuum): from 1.9 min (4 k-points) to 2.6 min (2 k-points) on 16 vCPUs (Intel Xeon), summing to 6.9 min.", "Together these used 15 vCPU-hours.", "These runs were for 3 cuts of its faces together."]}}